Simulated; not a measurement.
{"formula": "Li2PaIrO6", "space_group": "R-3", "property": "relaxed structure and formation energy", "method": {"name": "r²SCAN", "program": "The DFT code, and the DFT code for spin–orbit coupling, in r²SCAN's locally collinear form", "known_error": "On compounds of Pa to Cm in our tests, with or without rVV10, it missed over 50 measured formation enthalpies by 0.07 to 0.08 eV per atom and 147 volumes by 2.2% on average. Its competing phases and elements may have used any of our builds. Put on one zero, their energies agreed within 0.13 meV per atom in nine of ten, but about one magnetic run in fifty ended in another state."}, "notes": ["The values with spin–orbit coupling rest on a further run, with no atom moved and the spins started along c. All the others leave it out. With Pa to Cm we haven't tested the coupling's effect on the formation energy against measurement, and it can differ much between functionals and between programs.", "The hull is built from a list of measured and predicted phases of these elements, in the same method. Most of those were relaxed by a learned potential and then loosely by DFT, which in a few left the potential's cell as it was.", "In our tests the cohesive energies of 22 transition metals missed by 0.4 eV per atom on average, and a compound carries its elements' errors in proportion.", "In our tests the cohesive energies of Th to Cm missed by up to 1 eV per atom.", "The formation energy is relative to bcc Li, tetragonal Pa, fcc Ir and O₂ molecules.", "Our list of phases has no other structure of this formula, so none was compared.", "Few compounds of Pa have been made, so a missing competing phase is likelier than usual.", "Protactinium has no stable isotope, so this crystal is radioactive.", "Its gap is called direct or indirect in the zone of the magnetic cell, which is twice as large as the crystal's primitive cell and folds its bands.", "The magnetic orders were compared without spin–orbit coupling, which is strong on Ir, and can change which is lowest.", "r²SCAN can choose the wrong magnetic order, or give one to a crystal that really has none."], "caution": "Some of these results are doubtful; see the notes after them.", "structure": {"cell": {"a": 5.147, "c": 15.099}, "sites": [["Li", "6c", 0, 0, 0.2031], ["Pa", "3a", 0, 0, 0], ["Ir", "3b", 0, 0, 0.5], ["O", "18f", 0.0078, 0.3692, 0.2407]], "relaxed_in": "r²SCAN", "before_relaxation": {"source": "a calculated one from the Alexandria database", "space_group": "R-3", "cell": {"a": 5.228, "c": 15.144}, "sites": [["Li", "6c", 0, 0, 0.2037], ["Pa", "3a", 0, 0, 0], ["Ir", "3b", 0, 0, 0.5], ["O", "18f", 0.0056, 0.3737, 0.2409]]}}, "values": {"formation_energy_eV_per_atom": -2.28, "energy_above_hull_meV_per_atom": 71, "cohesive_energy_eV_per_atom": 5.65, "band_gap_eV": 0.22, "gap_is_direct": false, "least_direct_gap_eV": 0.35, "density_g_per_cm3": 7.67, "volume_Å3_per_atom": 11.54, "magnetic_order": "antiferromagnetic", "kind_of_order_is_decided_in_this_method": true, "net_moment_μB_per_formula_unit": 0.0, "formation_energy_with_spin_orbit_eV_per_atom": -2.309, "band_gap_with_spin_orbit_eV": 0.27, "dimensions_of_bonding": 3, "is_polar": false, "nearest_neighbours_Å": {"Ir–O": 1.96, "Li–O": 1.96, "Pa–O": 2.18}, "neighbours": {"Li": "6 O (3 at 1.96 and 3 at 2.36 Å) [LiO₆ octahedron, uneven bonds, angles 76 to 112°]", "Pa": "6 O at 2.18 Å [PaO₆ octahedron, angles 83 to 97°]", "Ir": "6 O at 1.96 Å [IrO₆ octahedron]", "O": "1 Ir at 1.96 Å, 2 Li at 1.96 and 2.36 Å and 1 Pa at 2.18 Å"}, "shortest_distances_of_other_pairs_Å": {"Li–Ir": 3.02, "Li–Pa": 3.07, "Li–Li": 3.17, "Pa–Ir": 3.89}, "lowest_mixture_of_other_formulas": [{"formula": "Li4IrO5", "space_group": "P-1", "share_of_atoms": 0.4, "formation_energy_eV_per_atom": -1.69, "structure_is_by_analogy": true}, {"formula": "LiPa3O8", "space_group": "Pm-3m", "share_of_atoms": 0.4, "formation_energy_eV_per_atom": -3.697, "structure_is_from": "Alexandria"}, {"formula": "IrO2", "space_group": "P4_2/mnm", "share_of_atoms": 0.12, "formation_energy_eV_per_atom": -0.949, "structure_is_from": "the Materials Project"}, {"formula": "LiIr3O8", "space_group": "P2_1/c", "share_of_atoms": 0.08, "formation_energy_eV_per_atom": -1.024, "structure_is_by_analogy": true}], "energy_above_that_mixture_meV_per_atom": 71}, "notes_on_the_results": {"notes": ["DFT reaches this structure both by itself and after a learned potential has taken the relaxation's first steps. No distortion of lower symmetry was looked for, except any that an order of spins or orbitals brings, so the crystal may be unstable against one.", "Through its 6 O, Li shares a face with 1 Pa, edges with 3 Li and 3 Ir, and corners with 3 Pa. Through its 6 O, Pa shares faces with 2 Li, and corners with 6 Li and 6 Ir. Through its 6 O, Ir shares edges with 6 Li, and corners with 6 Pa.", "In its magnetic order, a distortion strains the crystal by up to 0.7% and shifts atoms by up to 0.05 Å, which is averaged out in the structure that is given. Before that averaging, Ir has 6 O (2 at 1.91, 2 at 1.98 and 2 at 1.99 Å).", "Spin–orbit coupling changes the gap by at most a third, and on average narrows the direct gaps by under a third of the least one, so the bands are taken not to be inverted by it.", "Without a U, the gap in r²SCAN of a compound with moments on an open d shell can be several times too narrow.", "The two runs' gaps are 0.27 eV with the coupling and 0.24 eV without it. The gap with the coupling is given as it stands, so its difference from the ground state's own gap includes the change of PAW data. The spins' common axis was held where it started, and another may be lower in energy.", "With spin–orbit coupling, Ir's spin density can point many ways within each atom, and r²SCAN has no unique form for that. The run with it takes the locally collinear form, which follows the spin's direction at each point. The gap and Ir's spin can depend strongly on that choice, and on the code. The projected form, which is the DFT code's default and takes only the spin along one axis, tends to give narrower gaps, and the multicollinear form wider ones. None is known to be the most accurate. We haven't tested this form's energies or densities of states against another code."]}, "run_times": {"relaxation_and_ground_state": ["The learned potential PET-MAD, first guess at the structure, which DFT may not use (10 atoms): 14 s on 4 vCPUs (AMD EPYC).", "r²SCAN single point, 8 runs (10 atoms): from 11 s (196 k-points, light settings) to 31 s (100 k-points, spin-polarised, light settings) on 4 vCPUs (Intel Xeon), summing to 2.1 min.", "r²SCAN single point, 9 runs (spin-polarised): from 9 s (20 atoms, 98 k-points, light settings) to 57 s (20 atoms, 432 k-points) on 16 vCPUs, summing to 3.1 min.", "r²SCAN relaxation, 5 runs (spin-polarised): from 8 s (10 atoms, 5×5×5 k-mesh, 5 steps) to 2.1 min (20 atoms, 196 k-points, 10 steps) on 16 vCPUs, summing to 4.7 min.", "r²SCAN single point with band energies, 3 runs (20 atoms, 256 k-points, spin-polarised): from 26 s (bands at 60 k-points) to 2.4 min (bands at 294 k-points) on 16 vCPUs, summing to 3.6 min.", "r²SCAN single point with band energies (20 atoms, 75 k-points, bands at 16 k-points, spin-polarised): 2.3 min on 4 vCPUs (Intel Xeon).", "r²SCAN+SOC single point with band energies (20 atoms, 75 k-points, bands at 16 k-points, with a search for the band edges over many further k-points): 2.9 min on 4 vCPUs (Intel Xeon).", "Together these used 3.6 vCPU-hours."]}}